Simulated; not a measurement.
{"material": "amorphous Ge₂₄Se₆₃S₇Te₆", "family": "infrared chalcogenide glasses", "design": {"base": "Se", "second": "Ge", "second_percent": 24, "third": "Te", "third_percent": 6, "fourth": "S", "fourth_percent": 7}, "nominal_atomic_percent": {"Ge": 24.0, "S": 7.0, "Se": 63.0, "Te": 6.0}, "method": "One cell of this glass, which learned potentials quenched from the melt and DFT then relaxed. One cell's values scatter about the glass's. The melts were cooled under a load, which was chosen to bring six trial glasses near their measured densities. So fast a quench leaves more disorder than a real glass has, and the composition may really crystallise or unmix. VASP then calculated the cells in r²SCAN+rVV10 at one k-point, without spin. A cell counts as relaxed if no force is over 0.15 eV/Å. A learned potential proposes how the ions follow a strain or a field, and directions in which it slides are pinned. That can leave one cell's modulus a fifth too high. The moduli are Voigt's averages, an upper bound. Neighbours are counted within 0.4 Å of the sum of their covalent radii but not across four-membered rings, and their means are over the atoms. The mean bond length averages each kind of bond's median. The formation energy is from the elements' crystals and molecules, whose runs had their own cutoff and k-meshes, with no correction. The electrons' responses are plain r²SCAN's. The spectrum is of independent electrons on a finer mesh, with the empty bands raised by HSE06's shift. Tauc's line is fitted where α is 100,000 to 400,000 per cm. The index is at 1550 nm, from that spectrum alone. The index leaves out the defects' absorption, below the Tauc gap or under 0.25 eV in r²SCAN. A nearly gapless cell's index can be a fifth from the others'.", "check_against_measurements": {"summary": "Against measurements on chalcogenide films and glasses, this method's mean error, and its root-mean-square error in a change, were: density 3% low and 4% (32 cases, and 1 with no value); Young's modulus 14% low and 20% (32 cases); index 7% high and 11% (18 cases); dielectric constant κ 4% high and 24% (8 cases, and 2 with no value); Tauc gap 22% low and 29% (27 cases). Over amorphous materials of all sorts, they were 1% high and 2% for 50 bond lengths, and 1% high and 13% for 53 coordination numbers. Between like materials the Tauc gap did no better than predicting no change. There were too few cases to judge dielectric constant κ. No formation energy or thermal conductivity was compared.", "properties": {"density": {"bar": "met", "least_change_taken_as_resolved": "10%"}, "Young's modulus": {"bar": "missed, with an error in a change of 20%, against a bar of 13% and 44% for predicting no change", "least_change_taken_as_resolved": "22%"}, "refractive index": {"bar": "missed, with an error in a change of 11%, against a bar of 3.5% and 22% for predicting no change", "least_change_taken_as_resolved": "13%"}, "mean bond length": {"bar": "missed, with an error in a change of 2.7% among films, against a bar of 2% and 22% for predicting no change", "least_change_taken_as_resolved": "4%"}, "mean coordination number": {"bar": "missed, with an error in a change of 13% (15% among films), against a bar of 10% and 69% for predicting no change", "least_change_taken_as_resolved": "17%"}}, "failed": {"Tauc gap, between like materials": "an error in a change of 29%, against a bar of 9% and 24% for predicting no change"}}, "atoms_in_the_cell": {"Ge": 24, "S": 7, "Se": 63, "Te": 6}, "density_g_per_cm3": 4.164, "youngs_modulus_gpa": 15.201, "mean_coordination": 2.5, "mean_bond_length_angstrom": 2.385, "formation_energy_ev_per_atom": -0.129, "static_dielectric_constant": 9.467, "refractive_index": 2.55, "tauc_gap_ev": 1.464, "bulk_modulus_gpa": 10.826, "shear_modulus_gpa": 6.003, "electronic_dielectric_constant": 6.576, "hse06_gap_between_levels_at_gamma_ev": 0.708, "failures": [], "structure_from_the_learned_potential": {"cubic_cell_side_angstrom": 14.502, "positions_angstrom": {"Ge": [[14.41, 13.577, 0.732], [1.732, 0.253, 8.884], [12.395, 12.477, 12.748], [10.591, 12.522, 5.906], [5.33, 0.157, 3.399], [11.099, 10.513, 3.293], [13.178, 1.738, 13.17], [6.517, 8.158, 14.257], [4.488, 12.746, 10.202], [13.74, 5.142, 13.748], [4.099, 10.526, 0.366], [6.697, 1.52, 0.089], [9.412, 7.86, 1.941], [5.405, 4.812, 13.63], [8.707, 6.062, 7.962], [11.538, 7.08, 9.555], [11.393, 9.182, 11.86], [4.485, 9.064, 11.384], [2.868, 12.287, 2.323], [4.293, 14.33, 6.893], [14.279, 2.924, 7.33], [7.351, 3.046, 9.072], [11.606, 1.554, 5.736], [7.307, 0.335, 11.352]], "S": [[14.357, 1.299, 0.509], [8.298, 0.55, 13.344], [11.456, 10.632, 6.532], [3.06, 1.531, 7.614], [5.638, 13.554, 8.476], [3.976, 12.795, 0.44], [12.609, 5.221, 9.946]], "Se": [[14.315, 11.226, 12.219], [12.631, 0.045, 11.581], [7.006, 7.649, 8.593], [10.765, 5.112, 4.065], [3.203, 5.097, 2.915], [9.242, 0.285, 9.944], [8.559, 6.968, 14.408], [2.0, 8.409, 8.152], [1.175, 12.722, 7.825], [8.258, 12.72, 6.568], [11.016, 2.669, 13.326], [2.761, 14.207, 10.946], [8.372, 1.202, 7.972], [12.48, 8.491, 13.896], [10.713, 7.097, 7.32], [7.256, 0.263, 2.053], [3.662, 8.557, 4.964], [7.705, 4.878, 6.162], [3.534, 1.545, 2.819], [1.137, 4.849, 7.229], [9.062, 4.535, 9.77], [10.746, 12.854, 3.573], [10.424, 11.358, 12.03], [0.477, 5.986, 1.088], [0.594, 1.609, 5.484], [7.268, 3.817, 0.243], [12.201, 12.76, 0.582], [6.133, 12.831, 11.895], [13.391, 9.937, 3.088], [12.814, 9.085, 9.935], [3.935, 7.644, 7.113], [11.534, 4.605, 0.038], [4.709, 12.396, 3.846], [5.938, 5.642, 11.405], [3.541, 3.366, 13.887], [3.995, 10.501, 9.541], [9.813, 7.547, 11.168], [13.24, 1.71, 4.007], [6.242, 10.005, 1.208], [10.388, 3.046, 2.784], [4.719, 6.734, 0.332], [6.708, 9.211, 12.117], [9.524, 1.847, 4.591], [5.995, 0.851, 5.576], [5.988, 2.233, 10.823], [11.775, 14.169, 7.129], [5.931, 4.262, 7.592], [1.246, 12.587, 13.518], [2.457, 10.008, 2.027], [10.191, 9.97, 1.164], [8.01, 8.118, 3.728], [0.056, 3.485, 12.278], [14.134, 7.267, 12.724], [3.99, 6.754, 10.765], [0.918, 13.488, 2.899], [7.434, 10.581, 6.709], [2.773, 12.695, 6.019], [11.445, 6.704, 2.554], [2.924, 9.565, 13.083], [9.916, 9.365, 5.035], [14.398, 1.648, 9.35], [4.515, 1.243, 13.638], [11.961, 3.383, 7.187]], "Te": [[1.419, 7.44, 4.454], [0.758, 4.232, 2.923], [0.291, 6.459, 9.071], [8.34, 9.737, 8.962], [4.365, 3.417, 4.392], [14.236, 9.349, 5.469]]}}, "structure_relaxed_by_dft": {"cubic_cell_side_angstrom": 14.54, "positions_angstrom": {"Ge": [[0.003, 13.515, 0.729], [1.721, 0.263, 8.889], [12.479, 12.542, 12.75], [10.511, 12.553, 5.794], [5.344, 0.189, 3.408], [11.084, 10.536, 3.191], [13.24, 1.703, 13.271], [6.647, 8.219, 14.224], [4.371, 12.811, 10.287], [13.831, 5.166, 13.792], [4.196, 10.534, 0.414], [6.692, 1.53, 0.138], [9.526, 7.827, 1.817], [5.512, 4.869, 13.76], [8.682, 6.152, 7.88], [11.606, 7.339, 9.373], [11.552, 9.245, 11.835], [4.56, 9.085, 11.428], [2.898, 12.234, 2.434], [4.344, 14.382, 6.952], [14.327, 2.874, 7.254], [7.406, 3.099, 9.071], [11.65, 1.543, 5.621], [7.233, 0.372, 11.396]], "S": [[0.02, 1.206, 0.467], [8.262, 0.54, 13.383], [11.387, 10.665, 6.434], [3.079, 1.543, 7.658], [5.624, 13.618, 8.617], [3.908, 12.811, 0.508], [12.718, 5.365, 9.686]], "Se": [[14.393, 11.373, 12.079], [12.603, 0.099, 11.628], [6.933, 7.661, 8.578], [10.829, 5.071, 3.929], [3.193, 5.149, 2.965], [9.179, 0.276, 9.997], [8.686, 7.01, 14.266], [1.66, 8.261, 9.122], [1.363, 12.683, 7.926], [8.209, 12.794, 6.523], [11.104, 2.665, 13.454], [2.641, 14.286, 11.005], [8.341, 1.187, 8.018], [12.644, 8.548, 13.86], [10.685, 7.229, 7.199], [7.269, 0.205, 2.053], [3.22, 8.703, 5.723], [7.73, 4.899, 6.085], [3.586, 1.562, 2.725], [1.185, 4.823, 7.346], [9.151, 4.617, 9.673], [10.71, 12.882, 3.449], [10.535, 11.41, 11.972], [0.529, 6.05, 1.068], [0.619, 1.611, 5.388], [7.318, 3.812, 0.361], [12.309, 12.77, 0.557], [5.976, 12.954, 12.026], [13.397, 10.004, 3.095], [12.948, 9.231, 9.862], [3.46, 7.594, 7.777], [11.64, 4.64, 0.095], [4.786, 12.454, 3.893], [6.058, 5.652, 11.526], [3.604, 3.479, 13.991], [3.947, 10.51, 9.583], [10.022, 7.551, 11.129], [13.309, 1.725, 3.904], [6.417, 10.132, 1.081], [10.471, 2.991, 2.658], [4.859, 6.819, 0.401], [6.803, 9.237, 12.048], [9.569, 1.872, 4.505], [5.98, 0.928, 5.592], [6.046, 2.357, 10.881], [11.729, 14.198, 7.025], [5.979, 4.272, 7.549], [1.357, 12.363, 13.667], [2.669, 9.907, 2.161], [10.279, 9.961, 1.026], [8.046, 8.026, 3.529], [0.091, 3.446, 12.368], [14.25, 7.249, 12.651], [4.064, 6.722, 10.971], [0.918, 13.413, 2.95], [7.132, 10.744, 6.507], [2.878, 12.742, 6.036], [11.575, 6.706, 2.495], [3.014, 9.594, 13.144], [9.878, 9.384, 4.885], [14.348, 1.597, 9.255], [4.531, 1.349, 13.641], [12.051, 3.412, 7.042]], "Te": [[1.257, 7.414, 4.684], [0.705, 4.343, 2.966], [0.539, 5.79, 9.648], [8.056, 9.883, 8.754], [4.297, 3.424, 4.417], [13.887, 9.218, 5.49]]}}, "run_times": ["melt and quench on a learned NEP in LAMMPS, and an anneal on PET-MAD-S 1.6, 6 runs (100 atoms): 1,304 to 1,513 s each on 4 vCPUs (AMD EPYC).", "r²SCAN+rVV10 relaxation in VASP, 6 runs (100 atoms): 946 to 4,475 s each on 16 vCPUs (AMD EPYC, Intel Xeon).", "r²SCAN response to a field in VASP, 4 runs (100 atoms): 1,341 to 4,858 s each on 16 vCPUs (AMD EPYC, Intel Xeon).", "r²SCAN+rVV10 force constants in VASP, 4 runs (100 atoms): 846 to 1,056 s each on 16 vCPUs (AMD EPYC).", "r²SCAN+rVV10 elastic constants in VASP, 6 runs (100 atoms): 1,111 to 3,135 s each on 16 vCPUs (AMD EPYC).", "HSE06 levels in VASP, 4 runs (100 atoms): 227 to 371 s each on 16 vCPUs (AMD EPYC, Intel Xeon).", "r²SCAN optical spectrum in VASP, 4 runs (100 atoms): 799 to 1,051 s each on 16 vCPUs (AMD EPYC)."]}